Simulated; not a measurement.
{"fragment": "TaH3(cyclo[CCHCHCHCH])Cp", "formula": "TaC10H12", "abbreviations": {"Cp": "cyclopentadienyl, C5H5"}, "face": "ε-TaN(10-11)", "about": "Part of a network of reactions for the thermal atomic layer deposition of TaN on itself. The slab was cut from the crystal at rev-vdW-DF2's lattice (a = 5.210, c = 2.913 Å), and is 9.2 Å thick, with its lowest 58% of atoms held and N outermost. In rev-vdW-DF2 it had the lowest surface energy of 12 endings with the film's own formula, of 4 low-index faces that aren't polar, each in its smallest cell. In rev-vdW-DF2's tests of this slab with Cl, CO and an adatom, a finer k-mesh than the energies' moved an energy of adsorption by up to 0.02 eV (0.7%), a wider cell (where the site was the same) by 0.006 eV (0.3%), and more held layers by 0.03 eV (1.1%), where the percentages are of those energies' mean size. Vibrations are taken on a rigid slab, so by the reduced mass the stretch of a bond to one of its N, other than H's, can be a quarter or more too low. The film is taken to be this form of the crystal, though it may grow in another, or be amorphous.", "method": "Plane-wave PAW DFT. rev-vdW-DF2 made the structures and vibrations, from starts that learned potentials proposed, and r²SCAN+rVV10, optB88-vdW and RPBE are single points on those structures. optB88-vdW is close kin to rev-vdW-DF2, so their agreement shows little, and RPBE has no dispersion, so it binds large fragments too weakly. A star marks what is adsorbed. Each fragment is alone in its cell on a clean face, where a film that grows is crowded and rough. Energies are electronic, with no zero-point energy unless they say so. The slab is Ta84N84, with its lowest 98 atoms held, in a cell of 1.96 nm² by 27.5 Å, with a dipole correction. Its k-mesh is 2×2 shifted for structures and 2×2 shifted for energies, which are extrapolated from a Gaussian smearing of 0.2 eV. Each energy had a search for lower electronic states. rev-vdW-DF2's also tested for a magnet, and the other methods have spin only where it found one. Free molecules and solids were relaxed in rev-vdW-DF2 too, in cells and meshes of their own, and each method has one cutoff for them and the slab. Atoms count as bonded within 1.22 times the sum of their covalent radii plus 0.1 Å, and hollows of different stacking aren't told apart. Wavenumbers are with the slab held still, so by the reduced mass the stretch of a bond to one of its atoms is too low, by up to about half where that atom is much the lighter.", "search": "The learned potential PET-MAD relaxed 112 starts, which were made by docking it at random sites. It then tried 96 changes to the lowest. Another learned potential relaxed 144 more starts. DFT relaxed 2 of the proposed structures.", "known_errors": ["Against 9 binding energies of H, O and small molecules on Ru, Rh and Ir, derived from measurements, the mean absolute error was 0.33 eV (29% of the mean size) in rev-vdW-DF2, 0.49 (43%) in r²SCAN+rVV10, 0.33 (29%) in optB88-vdW and 0.29 (25%) in RPBE. In rev-vdW-DF2, all of them were too strong. RPBE's error is mostly that of NH₃ and two alkanes, which it binds too weakly or not at all. In rev-vdW-DF2, 7 differences between them of over 0.2 eV (0.61 on average) were 25% off, and 100% had the right sign. So rev-vdW-DF2 missed our pass mark (0.2 eV and 25%, with differences under 50% off and 85% right in sign). Trends between faces are barely tested. No measured case had a halogen, a precursor or a large ligand, or was on Mo or a compound.", "In all 26 whole reactions that were checked against tabulated enthalpies (of metal halides, carbonyls and RuO₄), all four methods put the way from the gaseous precursor to the film too far uphill, by a mean 1.6 to 1.9 eV a molecule (47% to 57% of the mean size). Their spread doesn't show this error, and how it's shared among the steps is unknown.", "A random 75 early fragments were searched again, about three times as hard and from another seed. In rev-vdW-DF2 that found a state over 0.1 eV lower (3% of a mean formation energy) in 6 of them, by at most 0.8 eV. The larger ones among them had had about 50 to 65 starts on PET-MAD, where later ones have 112."], "first_starts_that_became_something_else_on_PET-MAD": {"TaH2(cyclo[CCHCHCHCH])(Cp)* + H*": 28, "TaH2Cp2*": 14, "TaH(cyclo[CCHCHCHCH])(Cp)* + 2 H*": 5, "TaH3([CH]1[CH][CH][C]([CH]2[CH][CH][CH][CH]2)[CH]1)*": 4, "others": 18}, "formation_energy_eV": {"reaction": "Ta(solid) + 10 CH4(g) → TaH3(cyclo[CCHCHCHCH])(Cp)* + 14 H2(g)", "rev-vdW-DF2": 5.75, "r²SCAN+rVV10": 6.57, "optB88-vdW": 5.74, "RPBE": 9.74, "range": "4.00 eV, 58% of their mean size (0.83 eV without RPBE)", "signs": "agree"}, "in_rev-vdW-DF2": {"bonded": "Ta to 2 N and 4 Ta; C to 2 Ta; C to 1 Ta (×3); C to 3 Ta; H to 1 Ta (×3); H to 2 Ta", "bonds_to_the_slab_Å": {"Ta1–N(s)": [2.16, 2.19], "Ta1–Ta(s)": [2.97, 3.01, 3.27, 3.39], "C12–Ta(s)": [2.29, 2.5], "C13–Ta(s)": [2.31], "C15–Ta(s)": [2.73], "C17–Ta(s)": [2.31], "C19–Ta(s)": [2.55, 2.57, 2.59], "H20–Ta(s)": [2.19], "H21–Ta(s)": [2.08, 2.1], "H22–Ta(s)": [2.14], "H23–Ta(s)": [1.92]}, "own_bonds_Å": {"Ta1–C2": 2.46, "Ta1–C4": 2.46, "C2–C4": 1.41, "Ta1–C6": 2.43, "C4–C6": 1.43, "Ta1–C8": 2.44, "C6–C8": 1.42, "Ta1–C10": 2.43, "C2–C10": 1.43, "C8–C10": 1.42, "Ta1–C12": 2.27, "C12–C13": 1.48, "C13–C15": 1.4, "C15–C17": 1.43, "C12–C19": 1.53, "C17–C19": 1.47, "C19–H20": 1.15, "Ta1–H21": 2.0, "Ta1–H22": 1.89, "Ta1–H23": 1.87}, "bader_charge_e": -1.04, "bader_charges_e": {"Ta1": 2.06, "C2": -0.13, "C4": -0.12, "C6": -0.15, "C8": -0.12, "C10": -0.15, "C12": -0.67, "C13": -0.22, "C15": -0.09, "C17": -0.24, "C19": -0.38}, "work_function_eV": {"clean": 4.27, "with_it": 3.65}, "d_band_centre_of_the_bonded_atoms_when_clean_eV": 0.9, "largest_move_of_a_slab_atom_Å": 0.16, "wavenumbers_cm-1": "66 74 92 117 134 156 168 234 256 284 308 313 329 340 398 576 593 595 604 636 693 748 769 795 816 823 830 830 834 839 871 883 908 916 921 929 981 1004 1009 1023 1055 1058 1060 1073 1076 1094 1121 1148 1176 1252 1270 1340 1347 1356 1362 1367 1405 1422 1429 1514 2405 3048 3109 3126 3129 3141 3148 3154 3164", "poses_and_their_eV_above_it_on_the_structures_mesh": [["Ta to 2 N and 4 Ta; C to 2 Ta; C to 1 Ta (×3); C to 3 Ta; H to 1 Ta (×3); H to 2 Ta", 0.0], ["Ta to 1 N and 4 Ta; C to 1 Ta; H to 1 Ta (×2); H to 2 Ta", 1.87]], "structure_Å": "Ta1 0.00 0.00 1.18; C2 0.59 -1.53 3.01; H3 0.76 -2.58 2.78; C4 -0.64 -0.94 3.36; H5 -1.59 -1.45 3.47; C6 -0.44 0.47 3.52; H7 -1.19 1.20 3.79; C8 0.95 0.73 3.31; H9 1.43 1.69 3.38; C10 1.57 -0.50 2.96; H11 2.63 -0.63 2.72; C12 -2.09 -0.84 0.89; C13 -3.26 -0.41 1.68; H14 -3.37 0.56 2.15; C15 -4.11 -1.51 1.86; H16 -5.06 -1.49 2.40; C17 -3.51 -2.70 1.34; H18 -3.75 -3.69 1.75; C19 -2.18 -2.37 0.81; H20 -1.34 -2.97 1.32; H21 1.88 -0.01 0.50; H22 -1.19 1.47 1.17; H23 0.87 1.66 1.21; Ta(s) -1.33 -1.06 -1.26; Ta(s) 2.00 -1.55 -0.89; Ta(s) -1.72 2.17 -0.78; N(s) -0.24 0.74 -0.86; Ta(s) 1.70 1.81 -0.52; N(s) 0.24 -1.81 0.02; Ta(s) -4.04 -0.09 -0.47; Ta(s) -3.79 -3.50 -0.81; Ta(s) -0.44 -3.73 -0.52"}, "notes_on_the_results": {"doubts": ["It has a ring that lies on the slab, and holds its Ta by only one carbon, so it's well on the way to splitting."]}, "run_times": ["a search for a fragment's poses with the learned potential PET-MAD (191 atoms): 1,960 s on 16 vCPUs (AMD EPYC).", "relaxations with a learned potential, and not DFT (191 atoms): 42 s on one shared H100.", "rev-vdW-DF2 relaxation of a slab, 3 runs (168 to 191 atoms): 202 to 4,522 s each on 16 vCPUs (AMD EPYC, Intel Xeon).", "a run of the DFT code that needed more memory, 2 runs (168 to 191 atoms): 312 to 416 s each on 16 vCPUs (AMD EPYC).", "rev-vdW-DF2 single point on a slab, with a search for lower electronic states, 2 runs (168 to 191 atoms): 799 to 890 s each on 32 vCPUs (AMD EPYC).", "r²SCAN+rVV10 single point on a slab, with a search for lower electronic states, 2 runs (168 to 191 atoms): 610 to 1,000 s each on 16 vCPUs (AMD EPYC, Intel Xeon).", "optB88-vdW single point on a slab, with a search for lower electronic states, 2 runs (168 to 191 atoms): 408 to 496 s each on 16 vCPUs (Intel Xeon).", "RPBE single point on a slab, with a search for lower electronic states, 2 runs (168 to 191 atoms): 206 to 431 s each on 16 vCPUs (AMD EPYC, Intel Xeon).", "rev-vdW-DF2 single point on a slab, with a search for lower electronic states (168 atoms): 192 s on 16 vCPUs (AMD EPYC).", "rev-vdW-DF2 force constants of an adsorbate by finite differences in the DFT code, 4 runs (191 atoms): 2,958 to 5,440 s each on 16 vCPUs (AMD EPYC, Intel Xeon)."]}